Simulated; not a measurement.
{"material": "amorphous Zr₈₁Co₁₉", "nominal_atomic_percent": {"Co": 19.0, "Zr": 81.0}, "how_its_cells_were_made": "The learned potential PET-OMat-S 1.0 cooled 6 melts of about 100 atoms (starting temperature 1800 to 2000 K) at 14 to 16 K/ps, with its pressure corrected to DFT's, to 45% of their starting temperature, and then to 300 K in a few ps. VASP, in r²SCAN at one k-point, with collinear spin from a ferromagnetic start, then relaxed each glass's atoms and volume at 0 K. So fast a quench leaves more disorder than a real glass has, and the composition may really crystallise or unmix.", "cell": "Number 5 of 5. One cell's values scatter about the glass's.", "atoms_in_the_cell": {"Co": 18, "Zr": 79}, "structure": {"method": "A learned potential's quench, relaxed in r²SCAN by VASP.", "cubic_cell_side_angstrom": 12.62, "positions_angstrom": {"Co": [[0.46, 8.28, 3.63], [9.06, 5.65, 5.82], [8.93, 1.63, 1.96], [8.19, 11.91, 0.8], [6.06, 1.85, 7.76], [12.12, 9.47, 10.79], [0.17, 3.39, 3.18], [6.7, 2.74, 11.75], [8.78, 12.11, 9.33], [5.92, 9.63, 7.64], [10.82, 5.86, 9.15], [2.05, 6.76, 0.34], [3.48, 2.37, 5.15], [12.41, 12.06, 9.96], [11.79, 1.78, 6.64], [10.27, 10.93, 4.14], [2.4, 11.5, 2.3], [2.9, 8.07, 9.19]], "Zr": [[10.0, 7.84, 10.91], [2.35, 8.88, 1.94], [10.67, 1.12, 9.01], [12.39, 6.14, 11.76], [3.79, 2.88, 7.55], [2.19, 5.74, 7.64], [3.42, 1.55, 0.24], [5.86, 10.64, 5.32], [4.33, 4.79, 5.05], [10.09, 11.1, 11.41], [5.86, 1.23, 5.39], [4.61, 8.12, 0.12], [5.68, 3.38, 2.88], [1.38, 10.57, 8.63], [2.59, 12.56, 10.25], [12.15, 6.17, 6.25], [7.54, 5.73, 3.94], [6.65, 12.06, 8.07], [10.18, 3.76, 7.02], [10.66, 8.12, 4.07], [2.64, 3.12, 10.29], [11.13, 3.27, 1.32], [11.86, 11.89, 6.23], [12.62, 10.88, 3.25], [7.87, 5.47, 11.52], [8.46, 2.81, 4.19], [0.19, 7.66, 9.05], [8.26, 5.78, 8.72], [0.26, 9.03, 6.16], [7.23, 7.76, 6.45], [7.36, 9.18, 12.16], [3.97, 11.25, 0.17], [1.94, 8.93, 11.41], [3.68, 12.21, 7.16], [3.55, 8.82, 6.99], [5.09, 1.41, 10.17], [4.81, 4.41, 12.5], [8.92, 10.45, 6.27], [12.57, 1.58, 11.44], [8.19, 12.28, 3.59], [12.04, 8.72, 0.71], [2.12, 6.85, 4.73], [9.87, 6.62, 1.29], [2.68, 3.28, 2.91], [5.84, 10.44, 2.15], [7.96, 9.33, 9.11], [10.08, 7.7, 7.26], [5.87, 7.33, 10.17], [6.82, 6.82, 1.39], [0.73, 11.39, 12.59], [5.03, 6.28, 7.49], [1.6, 0.7, 4.95], [3.82, 5.95, 2.2], [10.39, 3.94, 10.84], [0.89, 1.07, 1.92], [6.92, 11.95, 11.23], [10.8, 0.01, 1.37], [6.4, 1.02, 1.19], [11.17, 1.37, 4.16], [10.9, 10.4, 8.67], [1.0, 1.25, 8.14], [8.85, 0.98, 6.45], [0.91, 3.61, 5.67], [4.07, 0.29, 3.2], [2.91, 6.08, 10.62], [0.32, 6.01, 2.29], [8.09, 3.9, 1.25], [7.79, 8.86, 3.74], [2.72, 10.3, 4.64], [10.71, 4.8, 4.01], [5.02, 7.87, 4.23], [9.06, 1.48, 11.96], [5.56, 4.39, 9.55], [1.47, 3.92, 0.26], [4.62, 10.08, 9.76], [7.01, 3.97, 6.58], [0.06, 4.11, 9.02], [7.9, 2.34, 9.29], [9.42, 9.93, 1.7]]}}, "density": {"method": "The volume that VASP's r²SCAN gave after the learned potential's quench.", "known_error": "Against 31 measured amorphous metals it was 3% high on average, and its root-mean-square error in a change was 9%.", "g_per_cm3": 6.83}}